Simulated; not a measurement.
{"formula": "Sr3Ga4O9", "space_group": "P-1", "property": "band gap under pressure", "method": {"name": "r²SCAN, from cells of slightly less and more volume with the shape and atoms relaxed, at 0 K", "program": "dft", "known_error": "In our tests of r²SCAN on nine mostly stiff crystals without moments, the gap's dE/d ln V was on average 1.0 eV from the measured one and its dE/dP 7 meV per GPa, though a soft crystal's error per GPa can be many times that."}, "notes": ["The remaining notes are on the crystal's structure and ground state.", "The gap in r²SCAN is typically 20 to 30% too narrow, by our tests."], "caution": "Some of these results are doubtful; see the notes after them.", "structure": {"cell": {"a": 6.753, "b": 8.036, "c": 9.719, "alpha": 85.11, "beta": 72.59, "gamma": 74.34}, "sites": [["Sr", "2i", 0.0589, 0.0523, 0.1887], ["Sr", "2i", 0.1852, 0.5687, 0.1771], ["Sr", "2i", 0.3129, 0.2151, 0.4609], ["Ga", "2i", 0.2511, 0.7498, 0.4433], ["Ga", "2i", 0.3356, 0.5515, 0.7335], ["Ga", "2i", 0.3907, 0.1707, 0.8005], ["Ga", "2i", 0.4388, 0.8052, 0.9189], ["O", "2i", 0.0197, 0.8169, 0.3759], ["O", "2i", 0.2063, 0.3733, 0.7627], ["O", "2i", 0.2168, 0.7409, 0.6383], ["O", "2i", 0.2425, 0.0155, 0.8984], ["O", "2i", 0.2921, 0.2426, 0.2028], ["O", "2i", 0.3012, 0.6359, 0.9123], ["O", "2i", 0.377, 0.5223, 0.3711], ["O", "2i", 0.4106, 0.8009, 0.1142], ["O", "2i", 0.4366, 0.8975, 0.3849]], "relaxed_in": "r²SCAN", "starting_structure": "a calculated one from the Materials Project"}, "values": {"gap_slope_with_pressure_meV_per_GPa": null, "gap_slope_with_log_volume_eV": null, "least_direct_gap_slope_with_log_volume_eV": null, "hydrostatic_bulk_modulus_GPa": 80.2}, "ground_state": {"method": "r²SCAN", "program": "dft", "energy_above_hull_meV_per_atom": 0, "band_gap_eV": 3.55, "magnetic_order": "none"}, "notes_on_the_results": {"notes": ["With 2% less and more volume (steps of 0.02 in ln V), and the shape and atoms relaxed, the pressure changes by +1.64 and −1.57 GPa, which is a bulk modulus of 80.2 GPa. Each 1% of volume changes a by 0.38%, b by 0.30% and c by 0.30%, and the angles too.", "The r²SCAN gap changes by +23 meV when squeezed and by −32 meV when stretched. Those make no single slope. The squeezed side alone gives a dE/d ln V of −1.17 eV and the stretched side −1.61, and neither counts as a result.", "The least direct gap changes by +25 meV when squeezed and by −35 meV when stretched. Those make no single slope. The squeezed side alone gives a dE/d ln V of −1.23 eV and the stretched side −1.73, and neither counts as a result."]}, "run_times": {"this_property": ["r²SCAN relaxation in a fixed cell, 11 runs (32 atoms, 90 k-points): from 73 s (3 steps) to 6.5 min (9 steps) on 16 vCPUs, summing to 38 min.", "r²SCAN single point with band energies, 3 runs (32 atoms, 24 k-points): from 16 s to 26 s (both of those: bands at 50 k-points) on 16 vCPUs (AMD EPYC), summing to 61 s.", "Together these used 10 vCPU-hours."]}}